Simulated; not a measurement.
{"formula": "Mg4IrBi", "space_group": "C2/c", "property": "relaxed structure and formation energy", "method": {"name": "r²SCAN", "program": "our DFT code", "known_error": "On alloys and other crystals with few anions or none in our tests, it missed measured formation enthalpies by 0.05 eV per atom and volumes by 1.5% on average. Its competing phases and elements may have used any of our builds. Put on one zero, their energies agreed within 0.13 meV per atom in nine of ten, but about one magnetic run in fifty ended in another state."}, "notes": ["A learned potential took the relaxation's first steps, and DFT finished it. No distortion of lower symmetry was looked for, except any that an order of spins or orbitals brings, so the crystal may be unstable against one.", "The hull is built from a list of measured and predicted phases of these elements, in the same method. Most of those were relaxed by a learned potential and then loosely by DFT, which in a few left the potential's cell as it was.", "In our tests the cohesive energies of 22 transition metals missed by 0.4 eV per atom on average, and a compound carries its elements' errors in proportion.", "Without spin–orbit coupling, which lowers free atoms of Tl, Pb, Bi and Po, the cohesive energy is too high.", "The states at the Fermi level are averaged over about 0.1 eV.", "A label such as Mg1 counts that element's sites, in the structure's order.", "The formation energy is relative to hcp Mg, fcc Ir and rhombohedral Bi.", "Our list of phases has no other structure of this formula, so none was compared."], "structure": {"cell": {"a": 7.803, "b": 13.196, "c": 5.794, "beta": 99.6}, "sites": [["Mg", "8f", 0.1068, 0.1545, 0.0201], ["Mg", "8f", 0.2309, 0.444, 0.4413], ["Ir", "4e", 0, 0.0008, 0.25], ["Bi", "4e", 0, 0.6504, 0.25]], "relaxed_in": "r²SCAN", "before_relaxation": {"source": "a calculated one from the Alexandria database", "space_group": "C2/c", "cell": {"a": 8.012, "b": 12.995, "c": 5.751, "beta": 104.1}, "sites": [["Mg", "8f", 0.1048, 0.1601, 0.0339], ["Mg", "8f", 0.2301, 0.4358, 0.4049], ["Ir", "4e", 0, 0.0018, 0.25], ["Bi", "4e", 0, 0.6405, 0.25]]}}, "values": {"formation_energy_eV_per_atom": -0.273, "energy_above_hull_meV_per_atom": 71, "cohesive_energy_eV_per_atom": 2.98, "band_gap_eV": 0.0, "states_at_fermi_level_per_eV_per_atom": 0.38, "unenhanced_sommerfeld_coefficient_mJ_per_K2_per_mol_of_atoms": 0.89, "density_g_per_cm3": 5.63, "volume_Å3_per_atom": 24.51, "magnetic_order": "none", "formation_energy_with_spin_orbit_eV_per_atom": -0.258, "band_gap_with_spin_orbit_eV": 0.0, "states_at_fermi_level_with_spin_orbit_per_eV_per_atom": 0.41, "dimensions_of_bonding": 3, "is_polar": false, "nearest_neighbours_Å": {"Mg–Ir": 2.62, "Mg–Bi": 3.01}, "neighbours": {"Mg1": "2 Ir at 2.63 and 2.64 Å (67° apart), 7 Mg at 3.05 to 3.42 Å and 2 Bi at 3.05 and 3.13 Å", "Mg2": "2 Ir at 2.62 and 2.64 Å (67° apart), 2 Bi at 3.01 and 3.35 Å and 6 Mg at 3.05 to 3.42 Å", "Ir": "8 Mg (2 at 2.62, 2 at 2.63 and 4 at 2.64 Å) and 2 Ir at 2.90 Å", "Bi": "8 Mg at 3.01 to 3.35 Å"}, "lowest_mixture_of_other_formulas": [{"formula": "Mg3Ir", "space_group": "P6_3cm", "share_of_atoms": 0.5, "formation_energy_eV_per_atom": -0.35, "structure_is_from": "the Materials Project"}, {"formula": "Mg3Bi2", "space_group": "Ia-3", "share_of_atoms": 0.417, "formation_energy_eV_per_atom": -0.324, "structure_is_from": "the Materials Project"}, {"formula": "MgIr", "space_group": "Cmce", "share_of_atoms": 0.083, "formation_energy_eV_per_atom": -0.401, "structure_is_from": "the Materials Project"}], "energy_above_that_mixture_meV_per_atom": 71}, "notes_on_the_results": {"notes": ["The values with spin–orbit coupling rest on a further run, with no atom moved. All the others leave it out. In our tests on six compounds, our DFT code and VASP differed by 0.01 eV per atom on average in the coupling's effect on the formation energy. The coupling's change in the states at the Fermi level is only rough, above all near a band's edge, since its tetrahedra aren't corrected for the bands' curvature.", "No lower state came from starting with parallel or opposed spins."]}, "run_times": {"relaxation_and_ground_state": ["The learned potential PET-MAD, first guess at the structure, which DFT may not use (12 atoms): 8 s on 4 vCPUs (Intel Xeon).", "Our DFT code, r²SCAN single point, 5 runs (12 atoms): from 15 s (120 k-points, light settings) to 21 s (36 k-points, spin-polarised) on 4 vCPUs (AMD EPYC), summing to 89 s.", "Our DFT code, r²SCAN single point, 8 runs: from 8 s (12 atoms, 120 k-points, spin-polarised, light settings) to 24 s (24 atoms, 80 k-points, spin-polarised, light settings) on 16 vCPUs (AMD EPYC), summing to 2.1 min.", "Our DFT code, r²SCAN relaxation (12 atoms, 150 k-points, 7 steps): 18 s on 16 vCPUs (AMD EPYC).", "Our DFT code, r²SCAN single point with band energies (12 atoms, 160 k-points, bands at 238 k-points): 15 s on 16 vCPUs (AMD EPYC).", "Our DFT code, r²SCAN single point with density of states (12 atoms, 80 k-points, 640-point k-mesh for the density of states): 9 s on 16 vCPUs (AMD EPYC).", "Our DFT code, r²SCAN+SOC single point with density of states (12 atoms, 80 k-points, 640-point k-mesh for the density of states): 50 s on 16 vCPUs (AMD EPYC).", "Together these used 65 vCPU-minutes."]}}